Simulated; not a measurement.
{"material": "amorphous Al₂Si₂O₇ on GaN", "family": "amorphous insulators on GaN and silicon carbide", "design": {"channel": "GaN", "host": "Si", "guest": "Al", "share": 0.5, "nitrogen": 0}, "what": "one cell of amorphous Al₂Si₂O₇", "formula": "Al22O77Si22", "method": "Quenched from the melt with the learned potential PET-MAD, which also gave the vibrations, and relaxed with its cell in r²SCAN (our DFT code). The gap with vibrations is from one snapshot, so its difference from the gap at rest is noisy. A gap is at Γ. It passes over one filled level for every 20 anions, and up to as many empty ones that are spread over fewer than ten atoms. The optical permittivity is from r²SCAN in VASP.", "check_against_measurements": {"summary": "Barriers for holes were compared with 18 photoemission values from three groups, mostly of simple oxides on GaN. A change of insulator within one group's values was 0.63 eV off, against 1.03 eV for predicting no change, but among the metal oxides alone it was hardly better than predicting no change. Barriers for electrons failed the same check (1.6 eV off, no better than no change), and oxynitrides, the interface's own dipole and the other properties are unchecked.", "properties": {"barrier for holes": {"bar": "missed, with an error in a change of 0.63 eV, where 0.5 was allowed and predicting no change gives 1.03", "least_change_taken_as_resolved": "0.65 eV"}}, "failed": {"barrier for electrons": "an error in a change of 1.63 eV, against a bar of 0.50 and 1.60 for predicting no change"}}, "known_limit": "Against 12 measured cases on GaN and SiC, ten of this method's conduction edges were within about 0.8 eV, as often high as low. MgO's was about 3 eV too low, and that of an oxide of Al and Ti 1.5 eV too high. So a change in the barrier for electrons between insulators was no better than predicting none.", "caveats": ["By our own rule, a cell is partly crystallised if its cations' strongest Bragg peak is over half a perfect crystal's. Glassy ones have 0.15 to 0.4 of it, and some lie between.", "The hybrid's gaps of these glasses can miss those of real films by about 2 eV either way. Silica's is 9.9 eV against a measured 8.9 (Afanas'ev and Stesmans, 2000), and MgO's barriers on GaN are 2.3 eV for holes and 0.1 for electrons, against a measured 1.2 and 2.8 (Supardan and colleagues, 2019)."], "quench_ps": 13.8, "partly_crystallised": false, "density_g_cm3": 2.507, "optical_permittivity_zz": 2.336, "gap_ev": {"r2scan": 5.024, "hse06": 6.137, "dielectric_dependent_pbe0": 8.743, "dielectric_dependent_pbe0_with_vibrations": 8.454}, "cations": {"Al": {"anions_around": 4.318, "median_bond_angstrom": 1.792}, "Si": {"anions_around": 4.045, "median_bond_angstrom": 1.622}}, "largest_force_left_ev_angstrom": 0.033, "structure_from_learned_potential": {"lattice_angstrom": [[11.803, 0.0, 0.0], [0.0, 11.803, 0.0], [0.0, 0.0, 11.803]], "sites_fractional": [["O", 0.1156, 0.4632, 0.6664], ["O", 0.3762, 0.6022, 0.2198], ["O", 0.5454, 0.4663, 0.1972], ["O", 0.4542, 0.8989, 0.8343], ["O", 0.0601, 0.8923, 0.0791], ["O", 0.3458, 0.4019, 0.1213], ["O", 0.2331, 0.993, 0.4362], ["Si", 0.1996, 0.8617, 0.389], ["O", 0.643, 0.6414, 0.0984], ["O", 0.2216, 0.0183, 0.9764], ["O", 0.8066, 0.6466, 0.3369], ["O", 0.6249, 0.1025, 0.1844], ["O", 0.5128, 0.5118, 0.8629], ["O", 0.5805, 0.1395, 0.4216], ["Al", 0.4466, 0.8806, 0.3112], ["O", 0.3755, 0.4086, 0.3372], ["Si", 0.5241, 0.0543, 0.5052], ["Al", 0.6633, 0.1804, 0.3072], ["O", 0.0161, 0.7072, 0.6796], ["Si", 0.207, 0.688, 0.9467], ["O", 0.019, 0.0751, 0.3404], ["Si", 0.8625, 0.5966, 0.2185], ["Si", 0.3736, 0.2862, 0.0543], ["Al", 0.8873, 0.6182, 0.6919], ["Si", 0.6512, 0.5078, 0.1193], ["O", 0.7393, 0.0748, 0.8061], ["Al", 0.6745, 0.4285, 0.4037], ["O", 0.1567, 0.6495, 0.2907], ["O", 0.4981, 0.9256, 0.4466], ["Al", 0.9044, 0.9083, 0.5712], ["Al", 0.9725, 0.7829, 0.8271], ["Al", 0.7519, 0.0505, 0.6524], ["O", 0.1493, 0.4315, 0.3429], ["O", 0.0345, 0.5904, 0.4622], ["Si", 0.0074, 0.4004, 0.7228], ["O", 0.2588, 0.8061, 0.8736], ["Al", 0.3842, 0.5518, 0.812], ["O", 0.4643, 0.7185, 0.4985], ["O", 0.6689, 0.7596, 0.4587], ["O", 0.41, 0.0891, 0.567], ["Si", 0.0798, 0.0105, 0.7246], ["O", 0.8636, 0.2407, 0.4422], ["Al", 0.0356, 0.9713, 0.2121], ["O", 0.7429, 0.4015, 0.5292], ["O", 0.7609, 0.2078, 0.648], ["Al", 0.1647, 0.1094, 0.3339], ["O", 0.4322, 0.1905, 0.1345], ["O", 0.5033, 0.8107, 0.0382], ["O", 0.0481, 0.1625, 0.9901], ["Si", 0.5342, 0.9037, 0.946], ["Al", 0.2902, 0.0088, 0.5867], ["O", 0.2684, 0.5799, 0.9011], ["Al", 0.1451, 0.8963, 0.9554], ["Al", 0.2664, 0.6952, 0.2106], ["O", 0.6709, 0.322, 0.3107], ["O", 0.1501, 0.0832, 0.1793], ["O", 0.888, 0.6963, 0.1297], ["O", 0.4563, 0.3142, 0.9506], ["Si", 0.502, 0.0738, 0.1302], ["O", 0.5936, 0.5524, 0.403], ["O", 0.2342, 0.7309, 0.0722], ["Al", 0.3378, 0.7196, 0.5808], ["Si", 0.5612, 0.6809, 0.4043], ["O", 0.8642, 0.2481, 0.8848], ["O", 0.3848, 0.6905, 0.7335], ["O", 0.6173, 0.9961, 0.5944], ["O", 0.206, 0.0521, 0.6964], ["Si", 0.1709, 0.1252, 0.0428], ["Al", 0.5833, 0.844, 0.5596], ["O", 0.7796, 0.0512, 0.0473], ["O", 0.6335, 0.3166, 0.821], ["O", 0.8896, 0.9346, 0.1875], ["O", 0.7733, 0.4972, 0.1841], ["O", 0.3093, 0.817, 0.3106], ["Si", 0.4112, 0.472, 0.2192], ["O", 0.2649, 0.3763, 0.5238], ["O", 0.8934, 0.8078, 0.468], ["Al", 0.7211, 0.8057, 0.7686], ["O", 0.2438, 0.6012, 0.58], ["Si", 0.5637, 0.3934, 0.9079], ["O", 0.8095, 0.6275, 0.5688], ["O", 0.3353, 0.8668, 0.6476], ["Si", 0.8269, 0.2981, 0.5589], ["O", 0.4408, 0.9827, 0.2111], ["O", 0.8092, 0.9054, 0.6899], ["O", 0.0004, 0.1093, 0.7763], ["Si", 0.2449, 0.4644, 0.624], ["O", 0.9206, 0.4961, 0.7616], ["Si", 0.7595, 0.003, 0.1743], ["O", 0.0367, 0.9512, 0.6103], ["O", 0.9427, 0.3273, 0.6264], ["Al", 0.7447, 0.2273, 0.8039], ["O", 0.5236, 0.0287, 0.0013], ["Si", 0.2568, 0.3602, 0.3882], ["O", 0.2371, 0.2282, 0.363], ["O", 0.5327, 0.7551, 0.2875], ["O", 0.0695, 0.908, 0.8206], ["O", 0.0604, 0.3196, 0.8209], ["O", 0.074, 0.7204, 0.9243], ["O", 0.1985, 0.7813, 0.5021], ["O", 0.8353, 0.7125, 0.7959], ["O", 0.6829, 0.8877, 0.176], ["Al", 0.9219, 0.829, 0.0785], ["Al", 0.5998, 0.7701, 0.1429], ["Si", 0.9929, 0.2109, 0.8724], ["Al", 0.7803, 0.9838, 0.9199], ["O", 0.6649, 0.8818, 0.8935], ["Al", 0.8874, 0.1047, 0.4015], ["O", 0.9745, 0.5277, 0.2542], ["O", 0.0963, 0.8744, 0.3075], ["Si", 0.3611, 0.8199, 0.7795], ["O", 0.3418, 0.4536, 0.7141], ["O", 0.7855, 0.0842, 0.2922], ["O", 0.8381, 0.0317, 0.5224], ["Si", 0.0795, 0.5497, 0.3385], ["Al", 0.1033, 0.67, 0.5618], ["O", 0.6502, 0.426, 0.0108], ["O", 0.8845, 0.8699, 0.9355], ["Si", 0.8071, 0.705, 0.4592], ["O", 0.2509, 0.2333, 0.0252], ["O", 0.607, 0.7783, 0.685]]}, "structure_after_r2scan": {"lattice_angstrom": [[11.94, -0.01, 0.1], [-0.01, 11.9, 0.326], [0.1, 0.326, 11.402]], "sites_fractional": [["O", 0.1113, 0.482, 0.6658], ["O", 0.3616, 0.6025, 0.2038], ["O", 0.5346, 0.477, 0.1945], ["O", 0.4525, 0.8961, 0.8296], ["O", 0.0547, 0.8949, 0.0831], ["O", 0.3465, 0.3967, 0.1177], ["O", 0.2325, 0.9883, 0.4343], ["Si", 0.1961, 0.8579, 0.3961], ["O", 0.648, 0.6495, 0.0892], ["O", 0.2295, 0.0149, 0.9746], ["O", 0.8094, 0.6555, 0.3467], ["O", 0.6257, 0.0963, 0.174], ["O", 0.5171, 0.5145, 0.8597], ["O", 0.5774, 0.1355, 0.4089], ["Al", 0.4435, 0.8714, 0.3143], ["O", 0.3622, 0.4116, 0.3401], ["Si", 0.5222, 0.0503, 0.4999], ["Al", 0.6607, 0.181, 0.2918], ["O", 0.0157, 0.7003, 0.6909], ["Si", 0.2055, 0.6878, 0.9486], ["O", 0.0197, 0.0723, 0.3372], ["Si", 0.8584, 0.6014, 0.2299], ["Si", 0.3799, 0.2842, 0.0532], ["Al", 0.8856, 0.6166, 0.7081], ["Si", 0.6451, 0.5174, 0.1199], ["O", 0.7356, 0.0847, 0.8007], ["Al", 0.6898, 0.4386, 0.3641], ["O", 0.1448, 0.6449, 0.2767], ["O", 0.4981, 0.9206, 0.4484], ["Al", 0.9003, 0.9142, 0.5748], ["Al", 0.975, 0.7774, 0.8367], ["Al", 0.7482, 0.0588, 0.6463], ["O", 0.1404, 0.4312, 0.3563], ["O", 0.0315, 0.5939, 0.4673], ["Si", 0.0054, 0.403, 0.7177], ["O", 0.2552, 0.8019, 0.8628], ["Al", 0.383, 0.5485, 0.8232], ["O", 0.4622, 0.7103, 0.499], ["O", 0.6646, 0.7566, 0.4629], ["O", 0.4093, 0.0866, 0.5613], ["Si", 0.0808, 0.0023, 0.7275], ["O", 0.884, 0.2471, 0.426], ["Al", 0.034, 0.9698, 0.2169], ["O", 0.763, 0.4127, 0.4923], ["O", 0.7676, 0.2194, 0.6336], ["Al", 0.1645, 0.1081, 0.3337], ["O", 0.4343, 0.1869, 0.14], ["O", 0.5001, 0.8149, 0.0433], ["O", 0.0588, 0.1604, 0.9871], ["Si", 0.5314, 0.9077, 0.9428], ["Al", 0.2922, 0.0053, 0.5841], ["O", 0.2778, 0.5814, 0.9257], ["Al", 0.1567, 0.8908, 0.9699], ["Al", 0.2596, 0.7016, 0.2094], ["O", 0.6663, 0.32, 0.2933], ["O", 0.1594, 0.0789, 0.1792], ["O", 0.8842, 0.697, 0.13], ["O", 0.4722, 0.3152, 0.9528], ["Si", 0.5014, 0.0708, 0.1264], ["O", 0.5976, 0.5507, 0.3991], ["O", 0.2285, 0.7571, 0.0668], ["Al", 0.3357, 0.7155, 0.579], ["Si", 0.5621, 0.6755, 0.4087], ["O", 0.8733, 0.2453, 0.8754], ["O", 0.3829, 0.6858, 0.7353], ["O", 0.6172, 0.996, 0.5924], ["O", 0.2058, 0.0428, 0.6951], ["Si", 0.1814, 0.1223, 0.0373], ["Al", 0.5858, 0.8435, 0.5637], ["O", 0.7864, 0.0528, 0.0389], ["O", 0.6505, 0.3301, 0.8195], ["O", 0.8875, 0.9355, 0.1956], ["O", 0.7538, 0.5078, 0.2142], ["O", 0.3045, 0.8117, 0.3145], ["Si", 0.4002, 0.4744, 0.2148], ["O", 0.2591, 0.3664, 0.5397], ["O", 0.88, 0.8158, 0.4757], ["Al", 0.7228, 0.8036, 0.7776], ["O", 0.2538, 0.5917, 0.5745], ["Si", 0.5758, 0.3993, 0.9074], ["O", 0.8044, 0.6284, 0.5858], ["O", 0.342, 0.8641, 0.6384], ["Si", 0.8383, 0.3091, 0.5375], ["O", 0.44, 0.9776, 0.211], ["O", 0.8049, 0.9118, 0.698], ["O", 0.0035, 0.1026, 0.7747], ["Si", 0.2446, 0.4604, 0.6333], ["O", 0.9177, 0.4874, 0.7712], ["Si", 0.7603, 0.0044, 0.1717], ["O", 0.0326, 0.9479, 0.6133], ["O", 0.948, 0.3423, 0.6114], ["Al", 0.7532, 0.2346, 0.7948], ["O", 0.5175, 0.0323, 0.9919], ["Si", 0.2472, 0.3575, 0.3983], ["O", 0.2264, 0.228, 0.3713], ["O", 0.531, 0.7516, 0.2863], ["O", 0.0726, 0.9008, 0.8321], ["O", 0.0683, 0.3127, 0.8054], ["O", 0.0727, 0.7019, 0.9302], ["O", 0.1957, 0.7734, 0.5135], ["O", 0.8358, 0.7109, 0.8099], ["O", 0.687, 0.8871, 0.1739], ["Al", 0.9172, 0.8348, 0.0851], ["Al", 0.6033, 0.7735, 0.142], ["Si", 0.9999, 0.205, 0.8653], ["Al", 0.7811, 0.9846, 0.912], ["O", 0.6628, 0.8869, 0.8956], ["Al", 0.8887, 0.1114, 0.3912], ["O", 0.9631, 0.5225, 0.2637], ["O", 0.092, 0.8689, 0.3162], ["Si", 0.3639, 0.8157, 0.7753], ["O", 0.328, 0.4478, 0.7378], ["O", 0.7855, 0.0911, 0.2838], ["O", 0.8379, 0.039, 0.5196], ["Si", 0.0715, 0.5484, 0.3427], ["Al", 0.105, 0.6489, 0.5781], ["O", 0.6584, 0.4357, 0.0137], ["O", 0.8811, 0.8701, 0.9367], ["Si", 0.8015, 0.709, 0.4713], ["O", 0.263, 0.2294, 0.0144], ["O", 0.6099, 0.7755, 0.6944]]}, "run_times": ["r²SCAN and HSE06 on the channel's crystal in our DFT code (4 atoms): 11 s on 16 vCPUs (Intel Xeon).", "melt, quench and vibrations of the glass with PET-MAD, 6 runs (121 atoms): 1,973 to 2,787 s each on 4 vCPUs (AMD EPYC).", "r²SCAN relaxation of the glass in our DFT code, 6 runs (121 atoms): 88 to 274 s each on 16 vCPUs (AMD EPYC).", "levels of the glass in our DFT code, once with HSE06 and twice with dielectric-dependent PBE0, 6 runs (121 atoms): 221 to 248 s each on 16 vCPUs (AMD EPYC).", "melt and quench of the insulator on the channel with PET-MAD, 10 runs (298 atoms): 696 to 2,101 s each on 16 vCPUs (AMD EPYC, Intel Xeon).", "r²SCAN relaxation of the stack in our DFT code, 10 runs (388 atoms): 343 to 604 s each on 16 vCPUs (AMD EPYC, Intel Xeon)."]}